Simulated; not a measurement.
{"formula": "ZrFe2B2", "space_group": "I4/mmm", "property": "orbital make-up of the electronic states", "method": {"name": "r²SCAN, with Löwdin's projections of the states", "program": "our DFT code", "known_error": "In our tests on 61 crystals, our DFT code and VASP agreed within 0.05 eV on a centre and 1 point on a share nine times in ten, but another choice of orbitals often changes a share by 10 to 60% of itself, and typically moves a centre by 0.1 eV, or by 0.3 for an early metal's d and 0.7 for a metal's p."}, "notes": ["Our DFT code projects the states on free atoms' orbitals, made orthogonal by Löwdin's method, and our own script averages over energy, so counts and shares are approximate.", "A shell's centre is the mean energy of the middle 80% of its filled states, over all its element's atoms, and its marks are the means around their 10% and 90% points. Its count includes its share of the bonds, so a formally empty shell has one too.", "Energies are from the Fermi level, and states are counted down to −12 eV, or −17 for Zr 4d and B 2p. A shell may have gaps between its marks, so its centre is a mean and needn't be a level. Weight in a distant band can pull a mark far out, and the centre too.", "Densities of states are of both spins, and are converged to about 5%, except beside narrow peaks and in dips. Those at the Fermi level are averaged over about 0.1 eV, so beside a steep edge they take in its tail.", "The rest of the states lies in shells that aren't named, such as most elements' outer s, or in no orbital, as between the atoms. Most metals' empty p shells aren't projected on, so their neighbours' counts and shares take in part of that weight.", "The remaining notes are on the crystal's structure and ground state.", "r²SCAN puts the magnetic metals Cr, Fe and Co too low in energy beside many of their compounds, so one that has been made can seem unstable, most of all where that element is among its competing phases.", "r²SCAN can give a metal moments that are too large, or that the real one lacks, and can choose the wrong order."], "values": {"filled_shells": {"Zr 4d": {"electrons_per_atom": 3.0, "centre_eV": -3.18, "lower_mark_eV": -7.8, "upper_mark_eV": -0.7}, "Fe 3d": {"electrons_per_atom": 6.7, "centre_eV": -2.84, "lower_mark_eV": -5.0, "upper_mark_eV": -1.1}, "B 2p": {"electrons_per_atom": 2.7, "centre_eV": -3.76, "lower_mark_eV": -7.0, "upper_mark_eV": -1.2}}, "states_at_the_fermi_level_per_eV_per_atom": 0.29, "mean_states_per_eV_per_atom_in_ranges_from_the_fermi_level": {"−1.5 to 0 eV": 0.51, "−0.3 to 0 eV": 0.31, "0 to 0.3 eV": 0.32, "0 to 1.5 eV": 0.63}, "shares_at_the_fermi_level_percent": {"Fe 3d": 52, "Zr 4d": 23, "B 2p": 18, "the rest": 6}, "states_at_the_fermi_level_per_eV_per_atom_of_its_element": {"Zr 4d": 0.34, "Fe 3d": 0.38, "B 2p": 0.13}}, "structure": {"cell": {"a": 3.394, "c": 9.26}, "sites": [["Zr", "2a", 0, 0, 0], ["Fe", "4d", 0, 0.5, 0.25], ["B", "4e", 0, 0, 0.4029]], "relaxed_in": "r²SCAN", "starting_structure": "a calculated one from the Open Quantum Materials Database"}, "ground_state": {"method": "r²SCAN", "program": "our DFT code", "energy_above_hull_meV_per_atom": 89, "magnetic_order": "ferromagnetic"}, "notes_on_the_results": {"notes": ["Within 1.5 eV of the Fermi level the density of states, per eV and atom and averaged over about 0.1 eV, is highest (0.93) at +1.20 eV. Within 1.5 eV of the Fermi level it is lowest (0.29) at −0.05 eV."]}, "run_times": {"this_property": ["Our DFT code, r²SCAN single point with density of states (5 atoms, 11×11×11 k-mesh, 21×21×21 k-mesh for the density of states, spin-polarised): 14 s on 16 vCPUs (AMD EPYC)."]}}